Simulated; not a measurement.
{"formula": "Li2C2O2N8·4H2O", "space_group": "P-1", "property": "Bader charges", "method": {"name": "r²SCAN+rVV10, with Bader's analysis of the density", "program": "our DFT code", "known_error": "In our tests on over 100 crystals, our DFT code's and VASP's mean charges of an element differed by 0.01 e in the median, and by about 0.3 e at most, in perchlorates, where our DFT code's match a calculation with all the electrons."}, "notes": ["Sites are numbered by element in the order of the structure's list, and are given only where an element's atoms differ by 0.05 e or more.", "A Bader charge is not an oxidation state: in a salt it's usually smaller, and in an alloy it also counts how the atoms share the space.", "Our own script averages the atoms' charges, and gives any maximum of the density on a bond between two like atoms of a non-metal or metalloid to those atoms.", "The remaining notes are on the crystal's structure and ground state.", "The gap in r²SCAN+rVV10 is typically 20 to 30% too narrow, by our tests."], "structure": {"cell": {"a": 5.161, "b": 6.332, "c": 8.255, "alpha": 106.91, "beta": 99.26, "gamma": 112.18}, "sites": [["Li", "2i", 0.1594, 0.3595, 0.4065], ["C", "2i", 0.0713, 0.924, 0.0037], ["O", "2i", 0.1892, 0.7273, 0.4972], ["O", "2i", 0.2227, 0.0335, 0.3181], ["O", "2i", 0.4361, 0.4491, 0.6596], ["N", "2i", 0.1057, 0.7719, 0.8684], ["N", "2i", 0.2036, 0.9164, 0.1554], ["N", "2i", 0.261, 0.6769, 0.9403], ["N", "2i", 0.3237, 0.762, 0.1136], ["H", "2i", 0.1728, 0.8263, 0.4278], ["H", "2i", 0.377, 0.527, 0.7583], ["H", "2i", 0.3956, 0.8159, 0.571], ["H", "2i", 0.4996, 0.6557, 0.297]], "relaxed_in": "r²SCAN+rVV10", "starting_structure": "a calculated one from the Materials Cloud three-dimensional crystals database, as copied in the data set Massive Atomic Diversity"}, "values": {"mean_charges_e": {"Li": 0.91, "C": 1.05, "O": -1.08, "N": -0.3, "H": 0.62}, "charges_of_unlike_sites_e": {"O1": -1.29, "O2": -0.68, "O3": -1.27, "N1": -0.71, "N2": -0.23, "N3": -0.14, "N4": -0.12}, "mean_basin_volumes_Å3": {"Li": 3.1, "C": 7.2, "O": 16.3, "N": 11.7, "H": 1.9}}, "ground_state": {"method": "r²SCAN+rVV10", "program": "our DFT code", "energy_above_hull_meV_per_atom": 313, "magnetic_order": "none"}, "run_times": {"this_property": ["Our DFT code, r²SCAN+rVV10 single point with Bader charges (26 atoms, 168 k-points): 19 s on 16 vCPUs (AMD EPYC)."]}}